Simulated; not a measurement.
{"formula": "K2ThTe3O12", "space_group": "Pnma", "property": "spin–orbit splittings at the band edges", "method": {"name": "r²SCAN with spin–orbit coupling", "program": "dft", "known_error": "In our tests on 11 semiconductors with no atom heavier than tellurium, r²SCAN's split-off energies were typically 5% under the measured ones (in Carrier and Wei, arXiv:cond-mat/0403409), while its gaps are usually too narrow, and its spin splittings have had only one test against measurement (Sakano et al., arXiv:1205.3005)."}, "notes": ["The bands, and so the gap, were made self-consistent with spin–orbit coupling, with no atom moved.", "The crystal has an inversion, which with time reversal keeps every level twofold, so no band's spins are split.", "The remaining notes are on the crystal's structure and ground state.", "The gap in r²SCAN is typically 20 to 30% too narrow, by our tests."], "values": {"r²SCAN_gap_without_the_coupling_eV": 2.62, "r²SCAN_gap_with_the_coupling_eV": 2.62, "valence_top_at": "Γ", "conduction_bottom_at": "Γ", "valence_spin_splitting_meV": 0, "valence_spin_splitting_coefficient_α_eV_Å": 0, "conduction_spin_splitting_meV": 0, "conduction_spin_splitting_coefficient_α_eV_Å": 0}, "structure": {"cell": {"a": 11.541, "b": 7.353, "c": 12.456}, "sites": [["K", "4c", 0.0466, 0.25, 0.0802], ["K", "4c", 0.4393, 0.25, 0.1069], ["Th", "4c", 0.4884, 0.25, 0.7363], ["Te", "4c", 0.1989, 0.25, 0.5764], ["Te", "8d", 0.2446, 0.5031, 0.8313], ["O", "4c", 0.0373, 0.25, 0.5789], ["O", "4c", 0.3014, 0.25, 0.8485], ["O", "4c", 0.3078, 0.25, 0.3033], ["O", "4c", 0.3583, 0.25, 0.5925], ["O", "8d", 0.0975, 0.0539, 0.8836], ["O", "8d", 0.1094, 0.0351, 0.2692], ["O", "8d", 0.1735, 0.0642, 0.6915], ["O", "8d", 0.1953, 0.0526, 0.4737]], "relaxed_in": "r²SCAN", "starting_structure": "a measured one from the Crystallography Open Database"}, "ground_state": {"method": "r²SCAN", "program": "dft", "energy_above_hull_meV_per_atom": 0, "magnetic_order": "none"}, "notes_on_the_results": {"notes": ["Without the coupling, neither edge is a threefold level that lies clear of the other bands, so no split-off energy is given."]}, "run_times": {"this_property": ["r²SCAN+SOC single point with band energies (72 atoms, 12 k-points, with a search for the band edges over many further k-points): 3.2 min on 16 vCPUs (Intel Xeon)."]}}